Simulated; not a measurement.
{"formula": "Ca11Au4Sn9", "space_group": "Cmmm", "property": "relaxed structure and formation energy", "method": {"name": "r²SCAN", "program": "dft", "known_error": "On alloys and other crystals with few anions or none in our tests, it missed measured formation enthalpies by 0.05 eV per atom and volumes by 1.5% on average. Its competing phases and elements may have used any of our builds. Put on one zero, their energies agreed within 0.13 meV per atom in nine of ten, but about one magnetic run in fifty ended in another state."}, "notes": ["A learned potential took the relaxation's first steps, and DFT finished it. No distortion of lower symmetry was looked for, except any that an order of spins or orbitals brings, so the crystal may be unstable against one.", "The values with spin–orbit coupling rest on a further run, with no atom moved. All the others leave it out.", "The hull is built from a list of measured and predicted phases of these elements, in the same method. Most of those were relaxed by a learned potential and then loosely by DFT, which in a few left the potential's cell as it was.", "In our tests the cohesive energies of 22 transition metals missed by 0.4 eV per atom on average, and a compound carries its elements' errors in proportion.", "The states at the Fermi level are averaged over about 0.1 eV.", "A label such as Ca1 counts that element's sites, in the structure's order.", "The formation energy is relative to fcc Ca, fcc Au and grey Sn.", "Our list of phases has no other structure of this formula, so none was compared.", "r²SCAN puts grey tin, the reference for Sn, about 0.1 eV per atom too far below white tin, the metal (against the real difference in Mehl et al., arXiv:2010.07168). So a metal's formation energy can be about 0.1 eV too high for each Sn atom, as our fit to measured intermetallics also finds, with a wide scatter. That changes its energy above the hull only where elemental Sn is a competing phase."], "structure": {"cell": {"a": 14.692, "b": 22.043, "c": 3.904}, "sites": [["Ca", "2a", 0, 0, 0], ["Ca", "4g", 0.3091, 0, 0], ["Ca", "4i", 0, 0.1596, 0], ["Ca", "4i", 0, 0.3716, 0], ["Ca", "8p", 0.2386, 0.1724, 0], ["Au", "8q", 0.1525, 0.3981, 0.5], ["Sn", "2c", 0.5, 0, 0.5], ["Sn", "8q", 0.1036, 0.2634, 0.5], ["Sn", "8q", 0.1473, 0.0694, 0.5]], "relaxed_in": "r²SCAN", "before_relaxation": {"source": "a calculated one from the Alexandria database", "space_group": "Cmmm", "cell": {"a": 14.676, "b": 22.042, "c": 3.985}, "sites": [["Ca", "2a", 0, 0, 0], ["Ca", "4g", 0.3045, 0, 0], ["Ca", "4i", 0, 0.1604, 0], ["Ca", "4i", 0, 0.3696, 0], ["Ca", "8p", 0.2396, 0.1719, 0], ["Au", "8q", 0.1518, 0.3989, 0.5], ["Sn", "2c", 0.5, 0, 0.5], ["Sn", "8q", 0.1039, 0.2627, 0.5], ["Sn", "8q", 0.1443, 0.0699, 0.5]]}}, "values": {"formation_energy_eV_per_atom": -0.73, "energy_above_hull_meV_per_atom": 52, "cohesive_energy_eV_per_atom": 3.48, "band_gap_eV": 0.0, "states_at_fermi_level_per_eV_per_atom": 0.37, "unenhanced_sommerfeld_coefficient_mJ_per_K2_per_mol_of_atoms": 0.86, "density_g_per_cm3": 6.03, "volume_Å3_per_atom": 26.34, "magnetic_order": "none", "formation_energy_with_spin_orbit_eV_per_atom": -0.735, "band_gap_with_spin_orbit_eV": 0.0, "states_at_fermi_level_with_spin_orbit_per_eV_per_atom": 0.37, "dimensions_of_bonding": 3, "is_polar": false, "nearest_neighbours_Å": {"Ca–Au": 2.96, "Au–Sn": 3.03, "Ca–Sn": 3.28}, "neighbours": {"Ca1": "8 Sn at 3.29 Å and 2 Ca at 3.52 Å", "Ca2 and Ca4": "4 Au at 3.03 Å and 6 Sn at 3.42 to 3.44 Å", "Ca3": "8 Sn (4 at 3.37 and 4 at 3.53 Å) and 5 Ca (3 at 3.52 and 2 at 3.90 Å)", "Ca5": "2 Au at 2.96 Å (82° apart), 6 Sn (2 at 3.28, 2 at 3.34 and 2 at 3.43 Å) and 2 Ca at 3.44 and 3.52 Å", "Au": "6 Ca (2 at 2.96 and 4 at 3.03 Å) and 3 Sn (1 at 3.03, 1 at 3.05 and 1 at 3.17 Å)", "Sn1": "4 Au at 3.17 Å and 8 Ca (4 at 3.42 and 4 at 3.44 Å)", "Sn2 and Sn3": "1 Sn at 3.04 to 3.06 Å, 1 Au at 3.03 to 3.05 Å and 8 Ca at 3.28 to 3.53 Å"}, "shortest_distances_of_other_pairs_Å": {"Au–Au": 3.9}, "lowest_mixture_of_other_formulas": [{"formula": "CaSn", "space_group": "Cmcm", "share_of_atoms": 0.417, "formation_energy_eV_per_atom": -0.75, "structure_is_from": "the Materials Project"}, {"formula": "Ca3Au3Sn", "space_group": "Pnma", "share_of_atoms": 0.292, "formation_energy_eV_per_atom": -0.839, "structure_is_by_analogy": true}, {"formula": "Ca3AuSn3", "space_group": "C2/m", "share_of_atoms": 0.292, "formation_energy_eV_per_atom": -0.772, "structure_is_from": "Alexandria"}], "energy_above_that_mixture_meV_per_atom": 52}, "notes_on_the_results": {"notes": ["The relaxed crystal is itself among the listed phases, one from Alexandria.", "No moments survive from a start with parallel spins. The first, coarse run had moments, which died in the relaxation."]}, "run_times": {"relaxation_and_ground_state": ["The learned potential PET-MAD, first guess at the structure, which DFT may not use (24 atoms): 15 s on 4 vCPUs (Intel Xeon).", "r²SCAN single point, 2 runs (24 atoms): 26 s (56 k-points, light settings) and 47 s (24 k-points, spin-polarised) on 4 vCPUs (Intel Xeon).", "r²SCAN single point, 2 runs (24 atoms): 16 s (56 k-points, spin-polarised, light settings) and 20 s (168 k-points) on 16 vCPUs (Intel Xeon).", "r²SCAN relaxation, 3 runs (24 atoms): from 26 s to 49 s (both of those: 64 k-points, spin-polarised, 6 steps) on 16 vCPUs, summing to 2.0 min.", "r²SCAN single point with band energies (24 atoms, 90 k-points, bands at 94 k-points): 46 s on 16 vCPUs (Intel Xeon).", "r²SCAN single point with density of states (24 atoms, 32 k-points, 256-point k-mesh for the density of states): 21 s on 16 vCPUs (Intel Xeon).", "r²SCAN+SOC single point with density of states (24 atoms, 32 k-points, 256-point k-mesh for the density of states): 2.6 min on 16 vCPUs (Intel Xeon).", "Together these used 1.8 vCPU-hours."]}}